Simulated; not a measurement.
{"formula": "Mn3FePd12", "space_group": "P4/mmm", "property": "plasma frequency and Fermi velocity", "method": {"name": "r²SCAN", "program": "The DFT code and BoltzTraP2 26.3.1", "known_error": "In our tests on 28 metals, its plasma frequencies missed the measured ones by 13% in the median and were mostly too high, most of all in the magnets Fe and FeSn, at 1.7 and 2.6 times the measured."}, "notes": ["BoltzTraP2 interpolated the bands from 10710 irreducible k-points. The sums over the Fermi surface are at 300 K, without spin–orbit coupling. The plasma frequency is Drude's, unscreened. All electrons are taken to have one mean free path λ, which isn't calculated. Correlations that make electrons heavier are left out.", "These are the figures of the magnetic order that is given, and can change much with that order.", "The remaining notes are on the crystal's structure and ground state.", "r²SCAN puts the magnetic metals Cr, Fe and Co too low in energy beside many of their compounds, so one that has been made can seem unstable, most of all where that element is among its competing phases.", "r²SCAN can give a metal moments that are too large, or that the real one lacks, and can choose the wrong order."], "values": {"plasma_frequency_eV": 5.55, "rms_fermi_velocity_1e5_m_per_s": 4.72, "resistivity_times_mean_free_path_1e-16_ohm_m2": 9.71, "lowest_plasma_frequency_eV": 5.49, "highest_plasma_frequency_eV": 5.59, "resistivity_times_mean_free_path_along_best_axis_1e-16_ohm_m2": 9.45, "resistivity_times_mean_free_path_along_worst_axis_1e-16_ohm_m2": 10.3, "spin_polarisation_of_current_percent": 41}, "structure": {"cell": {"a": 3.889, "c": 15.564}, "sites": [["Mn", "1a", 0, 0, 0], ["Mn", "2g", 0, 0, 0.2515], ["Fe", "1b", 0, 0, 0.5], ["Pd", "1c", 0.5, 0.5, 0], ["Pd", "1d", 0.5, 0.5, 0.5], ["Pd", "2h", 0.5, 0.5, 0.2519], ["Pd", "4i", 0, 0.5, 0.1259], ["Pd", "4i", 0, 0.5, 0.3784]], "relaxed_in": "r²SCAN", "starting_structure": "a calculated one from the Alexandria database"}, "ground_state": {"method": "r²SCAN", "program": "dft", "energy_above_hull_meV_per_atom": 3, "magnetic_order": "ferromagnetic"}, "notes_on_the_results": {"notes": ["The plasma frequency is 5.59 eV in the ab plane and 5.49 along c, with a root mean square of 5.55.", "The resistivity times λ is 9.45 × 10⁻¹⁶ Ω m² in the ab plane and 10.3 along c, with a harmonic mean of 9.71.", "The mean plasma frequency is 4.67 eV for the majority spin and 3.01 eV for the minority spin, which add in squares. In these sums the two spins have 0.20 and 0.58 states per eV and atom, with root-mean-square velocities of 7.82 and 2.96 × 10⁵ m/s. With one relaxation time, the current's spin polarisation is 41%, in favour of the majority spin."]}, "run_times": {"this_property": ["r²SCAN single point with band energies, 84 runs (16 atoms, 864 k-points, spin-polarised): from 43 s (bands at 160 k-points) to 4.7 min (bands at 243 k-points) on 16 vCPUs, summing to 2.5 h.", "BoltzTraP2, band interpolation and Boltzmann transport, 5 runs (16 atoms): from 12 s (23 bands, 44 irreducible k-points) to 38 s (24 bands, 1,467 irreducible k-points) on 4 vCPUs (AMD EPYC), summing to 1.9 min.", "BoltzTraP2, band interpolation and Boltzmann transport, 2 runs (16 atoms, 24 bands): 3.2 min (3,900 irreducible k-points) and 10 min (10,710 irreducible k-points) on 32 vCPUs (AMD EPYC).", "Together these used 48 vCPU-hours."]}}